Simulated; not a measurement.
{"material": "amorphous Ge₂₀As₁₉Se₃₇S₂₄", "nominal_atomic_percent": {"As": 19.0, "Ge": 20.0, "S": 24.0, "Se": 37.0}, "how_its_cells_were_made": "A learned potential (a NEP) cooled 6 melts of about 100 atoms (starting temperature 1200 K) at 0.7 K/ps, under 0.3 GPa, and another, PET-MAD, annealed them. VASP, in r²SCAN+rVV10 without spin, then relaxed each glass's atoms and volume at 0 K. The melts were cooled under a load, which was chosen to bring six trial glasses near their measured densities. So fast a quench leaves more disorder than a real glass has, and the composition may really crystallise or unmix.", "cell": "Number 1 of 6. One cell's values scatter about the glass's.", "atoms_in_the_cell": {"As": 18, "Ge": 19, "S": 23, "Se": 36}, "structure": {"method": "A learned potential's quench, last relaxed in r²SCAN+rVV10 by our DFT code.", "cubic_cell_side_angstrom": 14.261, "positions_angstrom": {"As": [[13.44, 9.07, 3.54], [2.5, 3.93, 11.11], [1.46, 3.02, 9.0], [10.67, 6.02, 5.04], [4.93, 3.33, 10.8], [2.77, 1.65, 5.84], [5.14, 3.6, 0.31], [10.96, 3.67, 4.26], [7.69, 11.64, 11.06], [1.95, 13.5, 5.8], [5.89, 3.97, 7.54], [8.22, 7.2, 8.08], [4.32, 7.16, 5.5], [7.64, 9.37, 13.75], [10.52, 10.58, 12.29], [3.94, 4.78, 6.02], [6.39, 6.34, 4.27], [4.07, 14.11, 3.33]], "Ge": [[9.57, 13.6, 4.83], [10.48, 13.72, 13.81], [10.23, 5.36, 12.42], [1.91, 10.76, 12.86], [13.06, 13.97, 5.22], [9.44, 5.76, 1.71], [6.25, 7.5, 2.1], [13.85, 5.74, 3.38], [5.67, 11.59, 8.66], [8.37, 10.61, 6.57], [10.97, 7.39, 10.46], [3.31, 5.51, 2.25], [7.61, 14.14, 2.04], [0.74, 10.48, 1.37], [10.63, 2.04, 11.42], [2.97, 6.99, 8.87], [2.4, 10.48, 9.94], [12.88, 0.92, 8.87], [11.11, 12.53, 7.67]], "S": [[9.9, 9.5, 14.17], [12.09, 5.59, 11.22], [7.98, 0.71, 4.1], [6.92, 11.47, 13.18], [7.53, 6.26, 0.66], [8.03, 8.43, 6.13], [10.0, 7.27, 3.26], [9.8, 14.19, 6.96], [2.51, 6.14, 10.94], [0.93, 9.06, 13.9], [3.57, 12.42, 4.74], [13.37, 7.37, 1.98], [5.42, 5.06, 9.43], [6.56, 11.89, 6.63], [9.02, 7.04, 11.52], [1.37, 9.68, 3.34], [13.53, 1.33, 6.74], [3.71, 10.05, 11.71], [5.17, 4.68, 3.32], [12.2, 13.16, 9.48], [11.06, 5.7, 0.18], [9.07, 3.49, 12.11], [1.79, 5.66, 3.88]], "Se": [[12.23, 9.28, 11.19], [4.03, 7.52, 1.23], [4.96, 7.89, 7.74], [6.13, 13.3, 10.22], [1.25, 8.67, 8.96], [2.73, 3.83, 0.7], [13.01, 6.33, 5.51], [0.45, 1.18, 10.31], [9.31, 11.26, 4.48], [0.65, 14.02, 3.83], [5.67, 4.77, 12.55], [5.02, 1.27, 5.07], [9.38, 0.02, 11.77], [11.42, 1.43, 0.45], [11.42, 0.16, 3.62], [8.03, 5.03, 7.03], [12.6, 1.96, 12.74], [9.09, 3.68, 2.79], [9.83, 10.73, 8.44], [7.08, 9.7, 1.82], [7.48, 1.52, 0.32], [9.3, 12.63, 1.33], [11.1, 2.48, 9.16], [12.92, 3.64, 2.82], [2.07, 5.4, 7.38], [3.4, 11.52, 8.06], [12.72, 10.73, 1.93], [5.74, 12.76, 2.24], [5.23, 1.29, 13.94], [3.41, 1.79, 8.19], [12.15, 12.13, 13.2], [2.06, 12.24, 0.47], [10.67, 7.12, 8.13], [0.77, 11.78, 11.05], [6.6, 9.76, 9.83], [12.77, 11.82, 6.13]]}}, "density": {"method": "The volume that VASP's r²SCAN+rVV10 gave after the learned potential's quench.", "known_error": "It was about 4% under the measured density in 32 chalcogenide glasses and films.", "g_per_cm3": 3.61}, "thermal_conductivity": {"method": "Calculated by the harmonic theory of Allen and Feldman, in r²SCAN+rVV10 without spin, by our plane-wave PAW DFT code. That relaxed the cell's atoms again at its volume, to 0.003 eV/Å, and found its force constants by perturbation theory, at 300 eV and Γ. They were interpolated to 4×4×4 wavevectors, with the long-ranged forces of the Born charges. A mode's diffusivity sums its couplings to the others by the heat flux, and we gave that sum's delta function a Gaussian's standard deviation of 0.51 meV, which is four spacings of the lower half of the modes. The modes have Bose–Einstein statistics, and the structure is frozen at every temperature. Anharmonicity, the long free paths of sound waves, any electrons' heat and a film's interfaces are left out.", "known_error": "It usually reads low, and it failed its check on changes. For about 35 chalcogenide glasses and films at room temperature, it gave a median of about 0.75 of the measured value, and 0.6 to 1.15 for eight in ten. Most bulk selenides read about 0.7, as did Ge₂Sb₂Te₅, the best-measured film, while one laboratory's films and two Te-rich glasses mostly read high. It followed the changes among bulk Ge–Ga–Se glasses, but among like tellurides it did worse than assuming none. Other temperatures are unchecked, and many such glasses soften or crystallise below 600 K.", "at_300_k_w_per_m_k": 0.145, "along_x_y_and_z_at_300_k_w_per_m_k": [0.149, 0.123, 0.163], "by_temperature_w_per_m_k": {"100 K": 0.127, "150 K": 0.137, "200 K": 0.141, "250 K": 0.144, "300 K": 0.145, "400 K": 0.147, "500 K": 0.147, "600 K": 0.148}}, "dielectric_response": {"method": "Perturbation theory in r²SCAN+rVV10 by our DFT code, on one shifted k-point, with the ions' part from the harmonic modes at Γ. One soft mode can dominate that part in a cell.", "known_error": "These weren't checked against measurements, and defect levels in a quenched cell's gap can inflate them. In 99 chalcogenide cells the electronic constant was a median 6% above that of a method in VASP, and the static one 9%.", "electronic_dielectric_constant": 5.84, "static_dielectric_constant": 7.89, "mean_born_charges_e": {"As": 1.29, "Ge": 2.54, "S": -1.37, "Se": -1.11}}, "run_times": ["r²SCAN+rVV10 relaxation, perturbation theory with a field and Allen–Feldman sums in our DFT code (96 atoms): 739 s on 16 vCPUs (AMD EPYC)."]}